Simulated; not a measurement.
{"formula": "Fe4O5", "space_group": "Cmcm", "property": "the elastic constants, and the bulk, shear and Young's moduli", "method": {"name": "small strains, starting from the crystal as relaxed in LAK", "program": "VASP 6.6.1", "run_in": "LAK", "as_run": ["VASP strained the relaxed crystal, in LAK."], "in_general": "The cell is strained slightly along each independent direction, its atoms are relaxed, and the elastic constants are read from the stresses, in the ground state's own method and magnetic order. The moduli are Hill's means for a dense polycrystal at 0 K. They say how a perfect crystal gives at first, and nothing of when it yields or breaks. Our DFT code, VASP or ABINIT gives the forces and stresses, and our own scripts fit the constants to them. Outside our DFT code they also relax the atoms, and they correct VASP's stress for its cutoff.", "caveats": ["The ground state's runs didn't search the filling of the open d or f shell, so a state of lower energy, perhaps with a gap, may have been missed."]}, "notes": ["VASP strained the relaxed crystal, in LAK."], "structure": {"cell": {"a": 2.873, "b": 9.938, "c": 12.722}, "sites": [["Fe", "4a", 0, 0, 0], ["Fe", "4c", 0, 0.5068, 0.25], ["Fe", "8f", 0, 0.2568, 0.6198], ["O", "4c", 0, 0.8493, 0.25], ["O", "8f", 0, 0.0925, 0.1435], ["O", "8f", 0, 0.3597, 0.0442]], "relaxed_in": "LAK", "starting_structure": "a measured one from the Crystallography Open Database"}, "values": {"bulk_modulus_in_GPa": null, "shear_modulus_in_GPa": null, "Young's_modulus_in_GPa": null}, "notes_on_the_results": {"notes": ["Stiffness: no result. A strained cell's calculation didn't finish."]}, "run_times": {"this_calculation": ["The learned potential PET-OMat, finite-difference Hessian to precondition DFT's relaxation, 5 runs (18 atoms): 11 to 17 s each on 4 vCPUs (AMD EPYC), summing to 70 s.", "VASP, LAK relaxation in a fixed cell for the elastic constants, unfinished (18 atoms, 1,296 k-points, spin-polarised): 5.0 h on 32 vCPUs (AMD EPYC).", "Together these used 160 vCPU-hours."]}}